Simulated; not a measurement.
{"formula": "Cs2YNpO6", "space_group": "R-3m", "property": "Mössbauer parameters", "of": {"nucleus": "237Np"}, "method": {"name": "r²SCAN", "program": "dft", "known_error": "In our tests its isomer shifts missed 6 measured ones by 6 mm/s on average, of a range of 92."}, "notes": ["The parameters are for atoms at rest. They are calculated with harder PAW data than usual. Velocities are for the γ ray of 59.54 keV. The coupling is eQVzz, for the ground level's tabulated quadrupole moment Q of +3886 mb (Stone, IAEA, INDC(NDS)-0833, 2021). A site's number counts its element's sites in the structure's order.", "The isomer shift is against NpAl₂, from the density at the nucleus by a straight line that is fitted to the measured shifts of 6 sites. So few sites, of which only one is in a metal, make the known error itself unsure. The one of Np(VI) was missed by 16 mm/s when it was left out of the fit. We haven't compared this nucleus's calculated couplings with measured ones.", "Spin–orbit coupling is left out, which can move the gradients at and beside Np. In our tests it moved some heavy elements' by next to nothing, and Bi's in Bi₂Se₃ by over half.", "The remaining notes are on the crystal's structure and ground state.", "The ground state's two gaps alone don't show whether spin–orbit coupling has inverted the bands.", "Where empty 5f levels set the gap, that in r²SCAN can be far narrower than a hybrid functional's, and we haven't tested it against measurement.", "With spin–orbit coupling a gap in r²SCAN is usually too narrow, unless the bands are inverted, so it needn't be nearer the real one than the gap without."], "values": {"sites": {"Np1": {"isomer_shift_mm_per_s": -82, "quadrupole_coupling_mm_per_s": null}, "Np2": {"isomer_shift_mm_per_s": -81, "quadrupole_coupling_mm_per_s": null}}, "mean_isomer_shift_mm_per_s": -81}, "structure": {"cell": {"a": 6.431, "c": 31.105}, "sites": [["Cs", "6c", 0, 0, 0.1311], ["Cs", "6c", 0, 0, 0.2758], ["Y", "6c", 0, 0, 0.4006], ["Np", "3a", 0, 0, 0], ["Np", "3b", 0, 0, 0.5], ["O", "18h", 0.1367, 0.8633, 0.4576], ["O", "18h", 0.1512, 0.8488, 0.0365]], "relaxed_in": "r²SCAN", "starting_structure": "a calculated one from the Alexandria database"}, "ground_state": {"method": "r²SCAN", "program": "dft", "energy_above_hull_meV_per_atom": 88, "magnetic_order": "none"}, "notes_on_the_results": {"notes": ["At Np1 the calculation gives a quadrupole coupling eQVzz of +24.56 mm/s, from Vzz = +12.6 along c and η = 0, with Vzz in 10²¹ V/m².", "At Np2 the calculation gives a quadrupole coupling eQVzz of −106.69 mm/s, from Vzz = −54.5 along c and η = 0, with Vzz in 10²¹ V/m².", "No quadrupole coupling is given as a value, since the f shell may be partly filled, and this calculation can't be relied on for which of its orbitals are filled."]}, "run_times": {"this_property": ["r²SCAN single point with electric field gradients (20 atoms, 108 k-points, 800 eV cutoff): 91 s on 4 vCPUs (Intel Xeon)."]}}